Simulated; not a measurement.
{"series": "Ions by the loss of Cl from RuFClₙ, in the gas", "what_changes": "the number of Cl ligands, n", "about": "These values are gathered from the members' own records, and the series may have further members that aren't given here. A pair of members is compared in the methods that have both. The methods disagree on it if two put it in opposite orders, each by more than any stated margin, and it's otherwise too close to tell if one is within that margin. Signs are counted likewise. A percentage is null where the mean size is within the margin. Agreement between methods doesn't show that they're right.", "quantities": [{"quantity": "the threshold at 0 K of dissociative attachment, with the electron on what is lost, in eV", "methods_and_checks": ["A threshold is the least energy that an electron has to bring for the parts at rest, with no barrier or resonance calculated, and a negative one means that the step gives out energy. Single points in PySCF, in a triple-zeta basis with diffuse functions (quadruple zeta for CCSD(T)), on ωB97X-D3(BJ) structures, with a shared spin–orbit shift and, unless the value is vertical, zero-point energy. A member may never have been made. Each ion has the lowest form that any start reached. Other isomers weren't searched for, and may lie lower. Thresholds of attachment aren't checked against measurements."], "members": [{"member": "e⁻ + RuFCl → RuF + Cl⁻", "ωB97M-V": 0.52, "PBE0-D3(BJ)": 0.79, "r²SCAN-D4": 0.93, "B2GP-PLYP-D3(BJ)": 0.73, "CCSD(T)": 0.84}, {"member": "e⁻ + RuFCl2 → RuFCl + Cl⁻", "note": "In B2GP-PLYP-D3(BJ), RuFCl2 slid away from the electronic state that it started in.", "ωB97M-V": -1.24, "PBE0-D3(BJ)": -1.06, "r²SCAN-D4": -0.77, "B2GP-PLYP-D3(BJ)": -1.19, "CCSD(T)": -1.2}, {"member": "e⁻ + RuFCl3 → RuFCl2 + Cl⁻", "note": "The methods disagree on the spin of RuFCl3: the quintet is lower in PBE0-D3(BJ) and r²SCAN-D4, by up to 0.18 eV. The relaxed RuFCl3 is taken as the singlet in every method. In B2GP-PLYP-D3(BJ), RuFCl2 slid away from the electronic state that it started in.", "ωB97M-V": -1.31, "PBE0-D3(BJ)": -1.22, "r²SCAN-D4": -1.11, "B2GP-PLYP-D3(BJ)": -1.04, "CCSD(T)": -1.27}], "agreement": {"margin": 0.05, "all methods": {"on_each_member's_sign": {"agree": 3, "disagree": 0}, "on_each_pair's_order": {"agree": 2, "disagree": 1}}, "PBE0-D3(BJ) against ωB97M-V": {"on_each_member's_sign": {"agree": 3, "disagree": 0}, "on_each_pair's_order": {"agree": 3, "disagree": 0}, "mean_difference": 0.18, "mean_absolute_difference_as_percent_of_the_mean_size": 17.6, "mean_absolute_difference_in_changes_between_members_as_percent_of_their_mean_size": 9.8}, "r²SCAN-D4 against ωB97M-V": {"on_each_member's_sign": {"agree": 3, "disagree": 0}, "on_each_pair's_order": {"agree": 3, "disagree": 0}, "mean_difference": 0.36, "mean_absolute_difference_as_percent_of_the_mean_size": 35.2, "mean_absolute_difference_in_changes_between_members_as_percent_of_their_mean_size": 14.8}, "B2GP-PLYP-D3(BJ) against ωB97M-V": {"on_each_member's_sign": {"agree": 3, "disagree": 0}, "on_each_pair's_order": {"agree": 2, "disagree": 1}, "mean_difference": 0.177, "mean_absolute_difference_as_percent_of_the_mean_size": 17.3, "mean_absolute_difference_in_changes_between_members_as_percent_of_their_mean_size": 12.0}, "CCSD(T) against ωB97M-V": {"on_each_member's_sign": {"agree": 3, "disagree": 0}, "on_each_pair's_order": {"agree": 3, "disagree": 0}, "mean_difference": 0.133, "mean_absolute_difference_as_percent_of_the_mean_size": 13.0, "mean_absolute_difference_in_changes_between_members_as_percent_of_their_mean_size": 15.3}}}, {"quantity": "the threshold at 0 K of dissociative ionisation, in eV", "methods_and_checks": ["A threshold is the least energy that an electron has to bring for the parts at rest, with no barrier or resonance calculated, and a negative one means that the step gives out energy. Single points in PySCF, in a triple-zeta basis with diffuse functions (quadruple zeta for CCSD(T)), on ωB97X-D3(BJ) structures, with a shared spin–orbit shift and, unless the value is vertical, zero-point energy. A member may never have been made. Each ion has the lowest form that any start reached. Other isomers weren't searched for, and may lie lower. The check that follows covers only the members that are marked as within it. On 16 measured thresholds of dissociative ionisation (of halomethanes, three hydrides and three carbonyls), ωB97M-V is off by a mean of 0.25 eV (2.1%), which passes the limit of 3% that was set beforehand, as do its trends."], "members": [{"member": "e⁻ + RuFCl → RuF⁺ + Cl + 2 e⁻", "ωB97M-V": 12.43, "PBE0-D3(BJ)": 12.52, "r²SCAN-D4": 12.66, "B2GP-PLYP-D3(BJ)": 12.44, "CCSD(T)": 12.5}, {"member": "e⁻ + RuFCl2 → RuFCl⁺ + Cl + 2 e⁻", "note": "In B2GP-PLYP-D3(BJ), RuFCl2 slid away from the electronic state that it started in.", "ωB97M-V": 12.44, "PBE0-D3(BJ)": 12.47, "r²SCAN-D4": 12.6, "B2GP-PLYP-D3(BJ)": 12.38, "CCSD(T)": 12.48}, {"member": "e⁻ + RuFCl3 → RuFCl2⁺ + Cl + 2 e⁻", "note": "The methods disagree on the spin of RuFCl3: the quintet is lower in PBE0-D3(BJ) and r²SCAN-D4, by up to 0.18 eV. The relaxed RuFCl3 is taken as the singlet in every method. The quintet of RuFCl2⁺ lies too close to its triplet to be sure of its spin.", "ωB97M-V": 12.29, "PBE0-D3(BJ)": 12.12, "r²SCAN-D4": 12.04, "B2GP-PLYP-D3(BJ)": 12.1, "CCSD(T)": 12.11}], "agreement": {"margin": 0.05, "all methods": {"on_each_member's_sign": {"agree": 3, "disagree": 0}, "on_each_pair's_order": {"agree": 2, "disagree": 0, "too_close_to_tell": 1}}, "PBE0-D3(BJ) against ωB97M-V": {"on_each_member's_sign": {"agree": 3, "disagree": 0}, "on_each_pair's_order": {"agree": 2, "disagree": 0, "too_close_to_tell": 1}, "mean_difference": -0.0167, "mean_absolute_difference_as_percent_of_the_mean_size": 0.8, "mean_absolute_difference_in_changes_between_members_as_percent_of_their_mean_size": 173.3}, "r²SCAN-D4 against ωB97M-V": {"on_each_member's_sign": {"agree": 3, "disagree": 0}, "on_each_pair's_order": {"agree": 2, "disagree": 0, "too_close_to_tell": 1}, "mean_difference": 0.0467, "mean_absolute_difference_as_percent_of_the_mean_size": 1.7, "mean_absolute_difference_in_changes_between_members_as_percent_of_their_mean_size": 320.0}, "B2GP-PLYP-D3(BJ) against ωB97M-V": {"on_each_member's_sign": {"agree": 3, "disagree": 0}, "on_each_pair's_order": {"agree": 2, "disagree": 0, "too_close_to_tell": 1}, "mean_difference": -0.08, "mean_absolute_difference_as_percent_of_the_mean_size": 0.7, "mean_absolute_difference_in_changes_between_members_as_percent_of_their_mean_size": 133.3}, "CCSD(T) against ωB97M-V": {"on_each_member's_sign": {"agree": 3, "disagree": 0}, "on_each_pair's_order": {"agree": 2, "disagree": 0, "too_close_to_tell": 1}, "mean_difference": -0.0233, "mean_absolute_difference_as_percent_of_the_mean_size": 0.8, "mean_absolute_difference_in_changes_between_members_as_percent_of_their_mean_size": 166.7}}}, {"quantity": "the threshold at 0 K of dissociative attachment, with the electron on what remains, in eV", "methods_and_checks": ["A threshold is the least energy that an electron has to bring for the parts at rest, with no barrier or resonance calculated, and a negative one means that the step gives out energy. Single points in PySCF, in a triple-zeta basis with diffuse functions (quadruple zeta for CCSD(T)), on ωB97X-D3(BJ) structures, with a shared spin–orbit shift and, unless the value is vertical, zero-point energy. A member may never have been made. Each ion has the lowest form that any start reached. Other isomers weren't searched for, and may lie lower. Thresholds of attachment aren't checked against measurements."], "members": [{"member": "e⁻ + RuFCl → RuF⁻ + Cl", "ωB97M-V": 2.98, "PBE0-D3(BJ)": 3.06, "r²SCAN-D4": 3.05, "B2GP-PLYP-D3(BJ)": 2.91, "CCSD(T)": 2.8}, {"member": "e⁻ + RuFCl2 → RuFCl⁻ + Cl", "note": "In B2GP-PLYP-D3(BJ), RuFCl2 slid away from the electronic state that it started in.", "ωB97M-V": -0.02, "PBE0-D3(BJ)": 0.32, "r²SCAN-D4": 0.64, "B2GP-PLYP-D3(BJ)": -0.01, "CCSD(T)": 0.0}, {"member": "e⁻ + RuFCl3 → RuFCl2⁻ + Cl", "note": "The methods disagree on the spin of RuFCl3: the quintet is lower in PBE0-D3(BJ) and r²SCAN-D4, by up to 0.18 eV. The relaxed RuFCl3 is taken as the singlet in every method. CCSD(T) is unsure, since its triples move it by 0.81 eV for this value.", "ωB97M-V": -1.31, "PBE0-D3(BJ)": -1.04, "r²SCAN-D4": -0.66, "B2GP-PLYP-D3(BJ)": -1.05, "CCSD(T)": -1.34}], "agreement": {"margin": 0.05, "all methods": {"on_each_member's_sign": {"agree": 2, "disagree": 0, "too_close_to_tell": 1}, "on_each_pair's_order": {"agree": 3, "disagree": 0}}, "PBE0-D3(BJ) against ωB97M-V": {"on_each_member's_sign": {"agree": 2, "disagree": 0, "too_close_to_tell": 1}, "on_each_pair's_order": {"agree": 3, "disagree": 0}, "mean_difference": 0.23, "mean_absolute_difference_as_percent_of_the_mean_size": 16.0, "mean_absolute_difference_in_changes_between_members_as_percent_of_their_mean_size": 6.1}, "r²SCAN-D4 against ωB97M-V": {"on_each_member's_sign": {"agree": 2, "disagree": 0, "too_close_to_tell": 1}, "on_each_pair's_order": {"agree": 3, "disagree": 0}, "mean_difference": 0.46, "mean_absolute_difference_as_percent_of_the_mean_size": 32.0, "mean_absolute_difference_in_changes_between_members_as_percent_of_their_mean_size": 13.8}, "B2GP-PLYP-D3(BJ) against ωB97M-V": {"on_each_member's_sign": {"agree": 2, "disagree": 0, "too_close_to_tell": 1}, "on_each_pair's_order": {"agree": 3, "disagree": 0}, "mean_difference": 0.0667, "mean_absolute_difference_as_percent_of_the_mean_size": 7.9, "mean_absolute_difference_in_changes_between_members_as_percent_of_their_mean_size": 7.7}, "CCSD(T) against ωB97M-V": {"on_each_member's_sign": {"agree": 2, "disagree": 0, "too_close_to_tell": 1}, "on_each_pair's_order": {"agree": 3, "disagree": 0}, "mean_difference": -0.0633, "mean_absolute_difference_as_percent_of_the_mean_size": 5.3, "mean_absolute_difference_in_changes_between_members_as_percent_of_their_mean_size": 4.7}}}]}